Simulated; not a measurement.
{"formula": "RbCd(CO3)F", "space_group": "P-6m2", "property": "dielectric response", "method": {"name": "r²SCAN perturbation theory, at 0 K", "program": "dft", "known_error": "In our tests against measurements, in r²SCAN, electronic permittivities of main-group and closed-shell compounds were typically 4% too high (65 crystals)."}, "notes": ["The indices and the reflectance, at normal incidence, hold well below the gap and above the vibrations, and the polarisability is by Clausius and Mossotti's relation. A single permittivity is a mean over directions, and the single index and the reflectance follow from the mean electronic permittivity. The principal indices are listed lowest first, and the birefringence is their spread.", "Tensors have x along a and y in the plane of a and b, and a Born tensor is that of the atom at its site's listed position, with a row for each direction of the field.", "The listed frequencies are harmonic, at Γ and transverse, with each degenerate set given once, and a negative one is imaginary. Stability away from Γ wasn't calculated.", "The remaining notes are on the crystal's structure and ground state.", "The gap of an oxide of Zn, Cd, In or tetravalent Sn in r²SCAN is often half the real one."], "caution": "Some of these results are doubtful; see the notes after them.", "values": {"static_permittivity": null, "electronic_permittivity": 2.71, "ionic_permittivity": null, "refractive_index": 1.65, "principal_refractive_indices": [1.55, 1.693, 1.693], "birefringence": 0.143, "reflectance_below_the_gap": 0.06, "electronic_polarisability_Å3_per_formula_unit": 8.86, "static_permittivity_tensor": null, "electronic_permittivity_tensor": [[2.87, 0, 0], [0, 2.87, 0], [0, 0, 2.4]], "born_charges_e": [{"site": "Rb", "mean": 1.25, "tensor": [[1.16, 0, 0], [0, 1.16, 0], [0, 0, 1.43]]}, {"site": "Cd", "mean": 2.58, "tensor": [[2.68, 0, 0], [0, 2.68, 0], [0, 0, 2.38]]}, {"site": "C", "mean": 2.02, "tensor": [[2.95, 0, 0], [0, 2.95, 0], [0, 0, 0.16]]}, {"site": "O", "mean": -1.53, "tensor": [[-2.12, 0.32, 0], [0.32, -1.75, 0], [0, 0, -0.72]]}, {"site": "F", "mean": -1.26, "tensor": [[-0.98, 0, 0], [0, -0.98, 0], [0, 0, -1.81]]}], "infrared_active_frequencies_cm-1": [92, 120, 133, 168, 202, 308, 708, 847, 1471], "permittivity_that_each_adds": null, "other_optical_frequencies_cm-1": [-246, 182, 1108], "highest_polar_longitudinal_frequency_cm-1": 1543}, "measured": ["Measured: highest zone-centre phonon 1442 cm⁻¹ (powder, FTIR absorption in KBr)."], "structure": {"cell": {"a": 5.086, "c": 4.561}, "sites": [["Rb", "1a", 0, 0, 0], ["Cd", "1d", "1/3", "2/3", 0.5], ["C", "1f", "2/3", "1/3", 0.5], ["O", "3k", 0.8122, 0.1878, 0.5], ["F", "1c", "1/3", "2/3", 0]], "relaxed_in": "r²SCAN", "starting_structure": "a calculated one from the Materials Cloud three-dimensional crystals database, as copied in the data set Massive Atomic Diversity"}, "ground_state": {"method": "r²SCAN", "program": "dft", "energy_above_hull_meV_per_atom": 43, "magnetic_order": "none"}, "notes_on_the_results": {"notes": ["The static permittivity is too unsure to count as a result. A vibration at Γ is imaginary, at 246i cm⁻¹, so in r²SCAN the crystal would distort, unless zero-point motion or heat holds it. The ions' response holds only at a minimum. Moving the atoms along the vibration at 246i cm⁻¹ would lower the space group to P-6. As calculated, the static permittivity would be 12.4 in the plane of a and b and 5.08 along c, with a mean of 9.98.", "The lowest optical vibration's kinetic energy is 100% O, and the highest one's 73% C and 27% O.", "The remaining notes are on the crystal's structure and ground state.", "The crystal lies 43 meV per atom above another structure of this formula, a measured one (COD 4003214) in space group P-6c2."]}, "run_times": {"this_property": ["r²SCAN DFPT Γ-point phonons, permittivity and Born charges with their ground state (7 atoms, 162 k-points, further k-points of its own for the field's response): 60 s on 4 vCPUs (Intel Xeon)."]}}